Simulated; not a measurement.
{"formula": "Au2Pb", "space_group": "Fd-3m", "property": "band gap", "method": {"name": "HSE06, without phonons or spin–orbit coupling, but for the values that name the coupling", "program": "dft", "known_error": "In our tests HSE06 closed several narrow gaps, of up to 0.3 eV, and an optical one of 0.75 eV. A zero can also be false where the real crystal has a lower symmetry."}, "notes": ["The remaining notes are on the crystal's structure and ground state.", "A real form can lie above another if it is made at high pressure or temperature. DFT can also misrank two forms, as r²SCAN puts rutile above anatase, and hcp Co above bcc."], "caution": "The crystal's structure or ground state is in some doubt; see the notes after the results.", "structure": {"origin_choice": 2, "cell": {"a": 8.043}, "sites": [["Au", "16c", 0, 0, 0], ["Pb", "8b", 0.375, 0.375, 0.375]], "relaxed_in": "r²SCAN", "starting_structure": "a measured one from the Crystallography Open Database"}, "values": {"band_gap_eV": 0.0, "band_gap_with_spin_orbit_eV": 0.0}, "measured": ["Measured: band gap 0 eV (a metal, no gap)."], "ground_state": {"method": "r²SCAN", "program": "dft", "energy_above_hull_meV_per_atom": 14, "band_gap_eV": 0.0, "band_gap_with_spin_orbit_eV": 0.0, "magnetic_order": "none"}, "notes_on_the_results": {"notes": ["The valence and conduction bands overlap, by at least 0.45 eV.", "When HSE06 is made self-consistent with spin–orbit coupling, any gap is still under 0.05 eV.", "The remaining notes are on the crystal's structure and ground state.", "Another structure of this formula, one from the Materials Project in space group Pbcn, lies 6 meV per atom below the crystal."]}, "run_times": {"this_property": ["HSE06 single point with band energies (6 atoms, 5×5×5 k-mesh, bands at 9 k-points): 23 s on 16 vCPUs (AMD EPYC).", "HSE06+SOC single point with band energies (6 atoms, 5×5×5 k-mesh, bands at 3 k-points): 3.0 min on 16 vCPUs (AMD EPYC).", "Together these used 54 vCPU-minutes."]}}